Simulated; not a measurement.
{"formula": "W2C", "space_group": "P-31m", "property": "lattice thermal conductivity", "of": {"temperature_K": 600}, "method": {"name": "the phonons' Boltzmann equation with three-phonon, four-phonon and isotope scattering but none by electrons, and wave-like tunnelling between branches, on forces from r²SCAN", "program": "The DFT code, phono3py 4.13 and FourPhonon 1.3, with our own scripts for the force constants", "known_error": "In our test on six metals, against the lattice's part in published calculations that have the electrons' scattering, three came within 15% and three were about 2 to 4 times too high, and four carbides and nitrides that we checked for their high values were 4 to 9 times too high."}, "notes": ["The conductivity is a mean over directions, for the perfect lattice as it is at 0 K, whether or not that survives to this temperature.", "The force constants were fitted to the forces in 100 randomly displaced supercells, without the long-range forces of Born charges, which need a gap.", "In r²SCAN the crystal has no gap, or one of under 0.1 eV. Heat that electrons carry, which is most of a good metal's, is left out, and so is their scattering of phonons. In our test, InAs, InSb and black phosphorus, whose calculated gaps are under 0.1 eV, came within 13% of their measured conductivities. Cu, TiC and θ-TaN came within 15% of the lattice's part in published calculations that have that scattering, but W was 4 times as high. Al was about 2 to 3.5 times as high as published even without it. TiN, HfN, TaC and NbC, which were checked for their high values, were 4 to 9 times as high as published lattice parts.", "The strongest bonds set the cubic forces' share, which says little of a loosely held atom.", "The carriers' medians are weighted by the heat that each mode carries, and that of the free path needn't be the product of the other two. These medians follow whichever modes still carry the heat, so more scattering can raise them.", "Branches are counted from the lowest at each wavevector.", "The phonons' mesh has 1,331 wavevectors, and a listed mode's share of the heat is that of all its equivalent wavevectors together. The modes nearest Γ also stand for the longer waves that the mesh misses, so their shares, and those of the lowest frequencies, depend on the mesh.", "Tunnelling between branches is in the conductivity, and is left out of the shares of the heat and of the medians. Tunnelling isn't calculated again for any figure in grains, with one isotope or without four-phonon scattering.", "The grains' walls are taken to scatter every phonon.", "The heat capacity and the diffusivity too are the vibrations' alone.", "The supercells' electrons are smeared by 0.2 eV, which weakens any anomaly that comes from the Fermi surface.", "Wavevectors q are in the reciprocal axes of the conventional cell.", "The values leave out spin–orbit coupling."], "caution": "Some of these results are doubtful; see the notes after them.", "structure": {"cell": {"a": 5.226, "c": 4.744}, "sites": [["W", "6k", 0.3321, 0, 0.2476], ["C", "1a", 0, 0, 0], ["C", "2d", "1/3", "2/3", 0.5]], "relaxed_in": "r²SCAN", "starting_structure": "a calculated one from the Open Quantum Materials Database"}, "values": {"conductivity_W_per_m_K": 6.2, "conductivity_by_axis_W_per_m_K": {"a": 6.4, "b": 6.4, "c": 5.7}, "isotopically_pure_conductivity_W_per_m_K": 6.4, "conductivity_in_100_nm_grains_W_per_m_K": 4.7, "lattice_thermal_diffusivity_mm2_per_s": 2.0, "isochoric_heat_capacity_MJ_per_m3_K": 3.09, "heat_carriers": {"median_free_path_nm": 18, "median_speed_km_per_s": 1.9, "median_lifetime_ps": 12, "percent_of_heat_capacity_that_carries_half_the_heat": 2.9}, "frequency_below_which_heat_is_carried_cm-1": {"50%": 85, "90%": 158}, "percent_of_heat_by_frequency_cm-1": {"0 to 40": 14, "40 to 60": 13, "60 to 80": 18, "80 to 100": 15, "100 to 120": 9, "120 to 140": 12, "140 to 160": 10, "160 to 180": 3, "180 to 200": 3, "over 200": 3}, "percent_of_heat_by_branch": {"1": 18, "2": 17, "3": 21, "4": 3, "5": 4, "6": 4, "7 to 27": 32}, "modes_that_carry_the_most_heat": [{"branch": 3, "at": "q = (1/11, 0, 1/11)", "equivalent_wavevectors": 12, "frequency_cm-1": 54, "speed_km_per_s": 5.4, "lifetime_ps": 18, "percent_of_heat": 4.6}, {"branch": 3, "at": "q = (1/11, 0, 0)", "equivalent_wavevectors": 6, "frequency_cm-1": 38, "speed_km_per_s": 5.5, "lifetime_ps": 19, "percent_of_heat": 2.9}, {"branch": 3, "at": "q = (0, 0, 1/11)", "equivalent_wavevectors": 2, "frequency_cm-1": 36, "speed_km_per_s": 5.5, "lifetime_ps": 41, "percent_of_heat": 2.1}, {"branch": 2, "at": "q = (1/11, 0, 0)", "equivalent_wavevectors": 6, "frequency_cm-1": 24, "speed_km_per_s": 3.5, "lifetime_ps": 35, "percent_of_heat": 2.1}, {"branch": 3, "at": "q = (1/11, 0, 2/11)", "equivalent_wavevectors": 12, "frequency_cm-1": 78, "speed_km_per_s": 4.3, "lifetime_ps": 15, "percent_of_heat": 1.9}, {"branch": 3, "at": "q = (2/11, 0, 1/11)", "equivalent_wavevectors": 12, "frequency_cm-1": 81, "speed_km_per_s": 4.4, "lifetime_ps": 14, "percent_of_heat": 1.9}, {"branch": 1, "at": "q = (1/11, 0, 1/11)", "equivalent_wavevectors": 12, "frequency_cm-1": 26, "speed_km_per_s": 2.8, "lifetime_ps": 28, "percent_of_heat": 1.9}, {"branch": 1, "at": "q = (1/11, 0, 0)", "equivalent_wavevectors": 6, "frequency_cm-1": 22, "speed_km_per_s": 3.2, "lifetime_ps": 28, "percent_of_heat": 1.4}], "heat_capacity_weighted_anharmonic_linewidth_percent_of_frequency": 0.81, "cubic_forces_at_classical_thermal_displacements_percent_of_harmonic": 19, "four_phonon_percent_of_heat_carrying_phonons_scattering": 14, "tunnelling_percent_of_conductivity": 2}, "ground_state": {"method": "r²SCAN", "program": "dft", "energy_above_hull_meV_per_atom": 127, "magnetic_order": "none"}, "notes_on_the_results": {"notes": ["Its phonons live so long that scattering by electrons, which is left out, may well dominate. So the conductivity may be several times too high, and fall too fast with temperature.", "The conductivity would be 20% higher without four-phonon scattering, and unchanged in the relaxation-time approximation.", "Our own correction for the longest sound waves, which phono3py's mesh samples poorly, gives 8% of the conductivity.", "A separate calculation of its harmonic spectrum, by frozen waves, found no imaginary mode at its own wavevectors.", "The remaining notes are on the crystal's structure and ground state.", "Another structure of this formula, one from the Materials Project in space group Pbcn, lies 16 meV per atom below the crystal."]}, "run_times": {"this_property": ["Drawing of randomly displaced supercells: 1 s on 4 vCPUs (Intel Xeon).", "r²SCAN single point, 104 runs: from 13 s (27 atoms, 54 k-points) to 60 s (45 atoms, 80 k-points) on 16 vCPUs (AMD EPYC), summing to 45 min.", "phono3py and FourPhonon, phonon Boltzmann transport with three-phonon scattering and randomly sampled four-phonon processes, after a fit of force constants to given forces (9 atoms, 1,331 three-phonon q-points): 3.6 min on 16 vCPUs (AMD EPYC).", "Together these used 13 vCPU-hours."]}}